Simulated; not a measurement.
{"formula": "Sc4SbS2", "space_group": "Cmcm", "property": "phonon-limited electrical resistivity", "method": {"name": "An attempt at harmonic phonons and their coupling to the electrons by linear response in r²SCAN, without spin–orbit coupling, and then at the Boltzmann equation, whose result our own script scales to the converged plasma energy", "program": "dft", "known_error": "In our tests, several metals that have been made had an imaginary phonon in PBEsol, and of the 48 that didn't, three had one in r²SCAN."}, "notes": ["The DFT code relaxed the crystal again in r²SCAN, where its volume is the same. Linear response gave its harmonic phonons and their coupling to the electrons, on a mesh that stands for a supercell 11 Å wide. The electrons' smearing of 0.4 eV, with which the phonons were calculated, can hide a weak charge-density wave. For the sums over the Fermi surface, the phonons and their coupling were interpolated onto a much denser mesh."], "caution": "Some of these results are doubtful; see the notes after them.", "structure": {"cell": {"a": 3.814, "b": 12.123, "c": 12.359}, "sites": [["Sc", "4a", 0, 0, 0], ["Sc", "4c", 0, 0.4298, 0.25], ["Sc", "8f", 0, 0.2629, 0.6164], ["Sb", "4c", 0, 0.1079, 0.25], ["S", "8f", 0, 0.367, 0.0582]], "relaxed_in": "r²SCAN", "starting_structure": "a calculated one from the Open Quantum Materials Database"}, "values": {"resistivity_300K_microohm_cm": null}, "ground_state": {"method": "r²SCAN", "program": "dft", "energy_above_hull_meV_per_atom": 16, "magnetic_order": "none"}, "notes_on_the_results": {"notes": ["No value is given. In r²SCAN it has an imaginary harmonic phonon, of 2.4i meV at q = (0, 1, 0) in the reciprocal axes of the cell that is given, but the energy's curvature along that mode is only −0.065 eV/Å². That is small enough to be an error of the meshes or the functional. In that phonon, Sc has 94% of the atoms' mean square displacement. That displacement is 89% along c and 11% along b. Of the mean square motion between Sc and its nearest neighbours (S), nearly all is across the bonds. There were 2 runs, in which the phonons' mesh, the k-points and the Fermi surface's mesh stood for supercells of the following widths. At 11, 34 and 90 Å, some phonons came out imaginary between the calculated wavevectors, and λ was 0.29. At 17, 33 and 100 Å, a calculated phonon was imaginary, at 2.4i meV. No larger mesh was tried, by our limits on a calculation's memory and time. The last run that gave numbers is the one at 11, 34 and 90 Å.", "The run's numbers follow all the same. They may be far off.", "By the Boltzmann equation, phonons give a perfect crystal 80.9 μΩ cm at 300 K, as the inverse of its mean conductivity. It is 61.0 along a, 84.3 along b and 113 along c.", "Carriers, in r²SCAN: a plasma energy of 2.12 eV, 0.34 states per eV per atom at the Fermi level, and a root mean square speed of 0.32 × 10⁶ m/s. The plasma energy is a root mean square over directions. It is 2.44 along a, 2.07 along b and 1.80 along c. The density of states is averaged over much less than 0.1 eV, and a mean over that range differs from it.", "Scattering: λ = 0.29, and λ_tr = 0.31 with each collision counted by how much it turns the current. Half of λ_tr comes from phonons under 13.3 meV. The lifetime, by Drude's formula, is 13.5 fs.", "In μΩ cm, the resistivity is 1207 λ_tr over the square of the plasma energy in eV, times 0.95 for how fully 300 K excites the phonons, and times 1.00 for the rest: the current favours the states that scatter least, and the bands change within kT of the Fermi level. With only the temperature and the phonons' excitation changed, as in Ziman's formula, it rises by 0.364% per K at 300 K, and falls to 13.6 μΩ cm at 77 K, where that formula errs high. Half of the resistivity at 77 K comes from phonons under 8.6 meV.", "The mean free path, weighted by the current, is 4.77 nm. A square wire 8 nm wide along a, the best of three directions at right angles, would have 86.2 μΩ cm, if its walls scatter every electron diffusely. Wires in other directions may differ: in our two tests on cubic metals, they gave up to 7% more in NiAl, and about twice as much in ReO₃.", "By Drude's formula, the resistivity is scaled from the plasma energy on the Fermi surface's mesh to the converged one. The mean free path isn't scaled, and its change with the mesh isn't given. With an eighth of the points on the mesh for the Fermi surface, the resistivity comes out 3% higher, and changes by up to 6% along single directions, and the wire's differs by 7%. That is usually mostly the coarser mesh's own error, and no error bar. The full mesh's density of states is within 3% of the converged one. These numbers are from the run at 11, 34 and 90 Å. At q = (0, 0, 0.5), q = (0, 1, 0.5) and q = (0.5, 0.5, 0) in the reciprocal axes of the cell that is given, where a distortion would double the primitive cell, the phonons are merely interpolated, so an instability there could be missed. The usual correction of the interpolated phonons, from a finer mesh of k-points, couldn't be had, so they are interpolated plainly, which can put λ a fifth or more off."]}, "run_times": {"this_property": ["r²SCAN single point, 2 runs (14 atoms): 6 s (40 k-points) and 26 s (324 k-points) on 4 vCPUs.", "r²SCAN relaxation (14 atoms, 180 k-points, 2 steps): 27 s on 4 vCPUs (Intel Xeon 6975P-C).", "r²SCAN DFPT electron–phonon coupling with its ground state, Boltzmann resistivity and Eliashberg equations (14 atoms, 135 k-points, 5-point q-mesh, 2,560-point fine k- and q-mesh): 96 min on 60 vCPUs (Intel Xeon).", "r²SCAN DFPT electron–phonon coupling with its ground state, Boltzmann resistivity and Eliashberg equations, stopped early after an imaginary phonon (14 atoms, 96 k-points, 12-point q-mesh): 66 min on 60 vCPUs (Intel Xeon).", "Together these used 162 vCPU-hours."]}}